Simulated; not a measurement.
{"formula": "Nb6Ru5Pt", "space_group": "C2/m", "property": "electric field gradients and quadrupole couplings", "method": {"name": "r²SCAN", "program": "dft", "known_error": "These runs use's own PAW data, which differ from the ground state's."}, "notes": ["The gradients are for atoms at rest. Vzz is the tensor's principal value of largest size. A coupling is the size of eQVzz/h, for the isotope's tabulated quadrupole moment Q (Stone, IAEA, INDC(NDS)-0833, 2021). A site's number counts its element's sites in the structure's order.", "Spin–orbit coupling is left out, which can move the gradients at and beside Pt. In our tests it moved some heavy elements' by next to nothing, and Bi's in Bi₂Se₃ by over half.", "We haven't compared a gradient at Pt with measurement, so the known error doesn't cover it."], "values": {"sites": {"Nb1": {"Vzz_1e21_V_per_m2": -1.77, "asymmetry": 0.41, "isotope": "93Nb", "quadrupole_coupling_size_MHz": 13.7, "highest_NQR_line_MHz": 2.25}, "Nb2": {"Vzz_1e21_V_per_m2": -1.04, "asymmetry": 0.31, "isotope": "93Nb", "quadrupole_coupling_size_MHz": 8.02, "highest_NQR_line_MHz": 1.33}, "Ru1": {"Vzz_1e21_V_per_m2": -10.4, "asymmetry": 0.37, "isotope": "101Ru", "quadrupole_coupling_size_MHz": 116, "highest_NQR_line_MHz": 33.8}, "Ru2": {"Vzz_1e21_V_per_m2": -2.35, "asymmetry": 0.53, "isotope": "101Ru", "quadrupole_coupling_size_MHz": 26.2, "highest_NQR_line_MHz": 7.47}, "Ru3": {"Vzz_1e21_V_per_m2": 1.11, "asymmetry": 0.48, "isotope": "101Ru", "quadrupole_coupling_size_MHz": 12.4, "highest_NQR_line_MHz": 3.57}, "Pt": {"Vzz_1e21_V_per_m2": -13.8, "asymmetry": 0.27, "Vzz_axis": "towards a neighbouring Ru"}}}, "structure": {"cell": {"a": 13.652, "b": 6.095, "c": 4.636, "beta": 98.96}, "sites": [["Nb", "4g", 0, 0.2461, 0], ["Nb", "8j", 0.1628, 0.2457, 0.7116], ["Ru", "2c", 0, 0, 0.5], ["Ru", "4i", 0.1771, 0, 0.2149], ["Ru", "4i", 0.3275, 0, 0.7835], ["Pt", "2d", 0, 0.5, 0.5]], "relaxed_in": "r²SCAN", "starting_structure": "a calculated one from the Alexandria database"}, "ground_state": {"method": "r²SCAN", "program": "dft", "energy_above_hull_meV_per_atom": 66, "magnetic_order": "none"}, "notes_on_the_results": {"notes": ["By Löwdin's projections in the DFT code, Pt's d orbitals hold 8.82 electrons, and dxy + dx²−y² − (dxz + dyz)/2 − dz² is 0.00, with z along the axis of Vzz. These counts move charge from anions to cations, so they compare only between sites with like neighbours, and to about 0.03 electron. A positive imbalance makes Vzz more positive, but uneven p orbitals, which aren't counted, often outweigh it.", "The gradient at Pt is what is left of large parts that cancel.", "At Nb1, Nb2, Ru1, Ru2 and Ru3, a coarser mesh of k-points may change the gradient by up to a quarter, or by 0.04 × 10²¹ V/m² where it is small."]}, "run_times": {"this_property": ["r²SCAN single point with electric field gradients (12 atoms, 1,050 k-points): 64 s on 16 vCPUs (Intel Xeon).", "r²SCAN single point with electric field gradients on a coarser k-mesh as a check (12 atoms, 480 k-points): 56 s on 4 vCPUs (Intel Xeon).", "r²SCAN single point (12 atoms, 480 k-points): 15 s on 16 vCPUs (AMD EPYC).", "Together these used 25 vCPU-minutes."]}}